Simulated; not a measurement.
{"material": "amorphous Sn₄₈In₃₀Ga₂₂ oxide", "nominal_atomic_percent": {"Ga": 8.03, "In": 10.95, "O": 63.5, "Sn": 17.52}, "how_its_cells_were_made": "The learned potential PET-MAD-S 1.6 cooled 6 melts of about 100 atoms (starting temperature 3500 to 4000 K) at 77 to 88 K/ps, with its pressure corrected to DFT's, to 45% of their starting temperature, and then to 300 K in a few ps. VASP, in r²SCAN+rVV10 without spin, then relaxed each glass's atoms and volume at 0 K. Springs kept the hot anions from pairing. So fast a quench leaves more disorder than a real glass has, and the composition may really crystallise or unmix.", "cell": "Number 6 of 6. One cell's values scatter about the glass's.", "atoms_in_the_cell": {"Ga": 8, "In": 12, "O": 66, "Sn": 18}, "structure": {"method": "A learned potential's quench, last relaxed in r²SCAN+rVV10 by our DFT code.", "cubic_cell_side_angstrom": 10.924, "positions_angstrom": {"Ga": [[7.42, 3.26, 5.4], [4.1, 4.41, 10.92], [0.9, 1.1, 7.59], [10.76, 2.57, 4.81], [5.55, 4.73, 2.78], [9.84, 6.8, 9.73], [5.29, 1.58, 3.84], [3.87, 2.17, 6.12]], "In": [[5.88, 9.25, 2.76], [3.04, 10.46, 2.34], [4.25, 9.35, 5.62], [2.65, 3.12, 2.74], [3.36, 6.98, 2.63], [4.9, 9.42, 10.16], [8.63, 1.23, 10.15], [10.14, 3.96, 0.75], [8.73, 9.27, 0.75], [8.93, 6.19, 6.65], [8.44, 8.53, 4.21], [6.6, 8.3, 7.17]], "O": [[7.19, 1.81, 8.66], [2.84, 4.99, 6.13], [2.17, 9.07, 5.98], [4.8, 5.02, 8.04], [4.68, 2.03, 7.84], [9.06, 7.72, 2.36], [9.59, 9.68, 5.49], [3.95, 2.78, 4.36], [5.23, 0.46, 9.98], [0.78, 2.56, 1.06], [8.68, 3.22, 2.12], [1.58, 10.87, 0.63], [0.61, 1.08, 5.71], [9.58, 0.46, 1.1], [2.91, 3.75, 9.71], [6.85, 4.61, 4.19], [5.61, 2.88, 2.35], [2.88, 8.55, 9.12], [3.69, 4.74, 1.79], [5.36, 7.31, 2.09], [9.0, 6.48, 4.64], [7.88, 10.16, 2.83], [8.69, 8.07, 7.63], [2.18, 6.19, 8.44], [10.67, 5.87, 0.16], [7.39, 10.4, 7.11], [5.04, 0.33, 2.4], [0.25, 8.08, 9.29], [1.12, 3.73, 4.09], [7.26, 1.14, 0.85], [9.63, 5.51, 8.45], [0.81, 9.81, 3.23], [7.03, 5.39, 1.68], [4.47, 5.71, 4.03], [10.08, 1.29, 3.57], [2.29, 2.42, 7.04], [6.55, 9.04, 0.65], [5.66, 3.54, 6.17], [7.95, 3.83, 7.23], [1.43, 6.71, 3.6], [2.03, 1.18, 3.11], [10.38, 5.18, 2.57], [8.83, 10.19, 9.63], [1.92, 7.22, 1.1], [3.45, 2.13, 0.79], [0.31, 6.92, 6.32], [4.64, 6.15, 10.61], [0.63, 3.22, 9.09], [9.2, 3.6, 4.86], [3.83, 8.97, 3.58], [0.21, 4.13, 6.63], [0.36, 9.97, 7.41], [4.9, 9.72, 7.67], [4.32, 7.36, 6.72], [7.11, 1.69, 4.34], [3.52, 9.21, 0.72], [9.03, 3.24, 10.07], [5.84, 7.79, 9.21], [8.3, 7.33, 10.58], [6.78, 6.3, 6.56], [1.84, 0.59, 9.07], [9.94, 1.38, 7.94], [10.79, 8.77, 0.84], [6.38, 8.74, 4.88], [5.64, 3.46, 10.36], [4.65, 0.55, 5.45]], "Sn": [[1.93, 2.01, 10.38], [0.36, 0.62, 2.1], [4.1, 6.81, 8.73], [1.63, 8.86, 10.8], [6.09, 3.48, 8.3], [8.55, 4.99, 3.25], [0.58, 10.07, 5.18], [6.48, 6.94, 0.44], [9.27, 10.01, 7.66], [8.25, 1.29, 2.64], [2.0, 4.23, 7.89], [1.13, 5.47, 5.14], [9.74, 3.48, 8.18], [0.04, 7.01, 1.92], [4.99, 5.53, 5.93], [5.88, 0.47, 7.97], [1.38, 8.04, 7.62], [5.43, 1.76, 0.64]]}}, "density": {"method": "The volume that VASP's r²SCAN+rVV10 gave after the learned potential's quench.", "known_error": "It was 4% from the measured density (root mean square) in 45 oxide glasses and dense films.", "g_per_cm3": 6.53}, "thermal_conductivity": {"method": "Calculated by the harmonic theory of Allen and Feldman, in r²SCAN+rVV10 without spin, by our plane-wave PAW DFT code. That relaxed the cell's atoms again at its volume, to 0.003 eV/Å, and found its force constants by perturbation theory, at 500 eV and Γ. They were interpolated to 4×4×4 wavevectors, with the long-ranged forces of the Born charges. A mode's diffusivity sums its couplings to the others by the heat flux, and we gave that sum's delta function a Gaussian's standard deviation of 1 meV, which is four spacings of the lower half of the modes. The modes have Bose–Einstein statistics, and the structure is frozen at every temperature. Anharmonicity, the long free paths of sound waves, any electrons' heat and a film's interfaces are left out.", "known_error": "It usually reads low, and it failed its check on films. For about 55 bulk oxide glasses at room temperature, it gave a median 0.8 of the measured value, and 0.65 to 1.1 for eight in ten. About a quarter of those were measured as diffusivities, which we multiplied by our own heat capacities. For 19 oxide and nitride films the median was 0.8 too, but that range was 0.5 to 1.6, and it predicted the changes between one laboratory's films no better than assuming none. In–Zn and In–Ga–Zn oxides read 0.45 to 0.75, and no oxide of Hf or Zr could be checked. Other temperatures are nearly unchecked, and the cold values can be much lower still, as Si₃N₄'s was at 100 K.", "cautions": ["Some of these results are doubtful; see the notes after them."], "at_300_k_w_per_m_k": 0.84, "along_x_y_and_z_at_300_k_w_per_m_k": [0.844, 0.795, 0.88], "by_temperature_w_per_m_k": {"100 K": 0.452, "150 K": 0.606, "200 K": 0.713, "250 K": 0.788, "300 K": 0.84, "400 K": 0.903, "500 K": 0.938, "600 K": 0.958}, "notes_on_the_results": {"cautions": ["In this cell, some interpolated modes away from Γ are imaginary, and are left out."]}}, "dielectric_response": {"method": "Perturbation theory in r²SCAN+rVV10 by our DFT code, on a shifted 2×2×2 mesh, with the ions' part from the harmonic modes at Γ. One soft mode can dominate that part in a cell.", "known_error": "These weren't themselves checked against measurements. In 356 oxide cells both constants were a median 2% above those of a method in VASP, whose static constant erred by about 25% against measured oxides. That one was 1.6 to 1.8 times too high for five of nine films with much La or Zr, and only 0.4 to 0.6 of the four highest measured constants, those of Nb₂O₅, SrTa₂O₆, LaLuO₃ and a bismuth borate.", "electronic_dielectric_constant": 4.38, "static_dielectric_constant": 20.8, "mean_born_charges_e": {"Ga": 3.09, "In": 3.36, "O": -2.1, "Sn": 4.1}}, "run_times": ["r²SCAN+rVV10 relaxation, perturbation theory with a field and Allen–Feldman sums in our DFT code (104 atoms): 690 s on 16 vCPUs (AMD EPYC)."]}